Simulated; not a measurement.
{"formula": "PtAsP", "space_group": "P2_1/c", "property": "optical response and colour of a metal", "method": {"name": "r²SCAN", "program": "dft", "known_error": "In our tests on 21 metals, its reflectance near 633 nm missed the measured one by 4 percentage points in the median, but by 19 to 28 in copper, TiN and AuAl₂, and in an earlier test by 38 in VN."}, "notes": ["The spectrum is that of independent particles, without local fields or spin–orbit coupling. The free electrons' damping isn't calculated, but taken as 0.1 eV. The transitions between bands are smeared by 0.1 eV, and their lifetimes, which would smooth peaks and dips, are left out.", "A reflectance is a flat surface's at normal incidence, and the colour is that of its mirror reflection in daylight. They and ε are means over polarisations. The film is free-standing and has that mean ε, and the sunlight is AM1.5G. The sphere is far smaller than the wavelength, and a value for a range is a mean over photon energy."], "caution": "Some of these results are doubtful; see the notes after them.", "structure": {"cell": {"a": 6.023, "b": 5.875, "c": 6.016, "beta": 102.17}, "sites": [["Pt", "4e", 0.2387, 0.0096, 0.246], ["As", "4e", 0.3464, 0.6176, 0.154], ["P", "4e", 0.1471, 0.1172, 0.8526]], "relaxed_in": "r²SCAN", "starting_structure": "a calculated one from the Alexandria database"}, "values": {"unscreened_plasma_energy_of_free_electrons_eV": null, "polarisation_of_plasmon_and_onset": "none, as they are those of the mean ε", "lowest_plasmon_eV": null, "interband_onset_eV": null, "reflectance_percent": {"450 nm": 49, "550 nm": 51, "633 nm": 51, "650 nm": 51}, "permittivity_at_633_nm": {"ε1": 24, "ε2": 20}, "interband_ε2": {"0.5 eV": 1.3, "0.75 eV": 0.7, "1 eV": 1.6, "1.25 eV": 2.2, "1.5 eV": 5.9, "2 eV": 20, "3 eV": 22, "5 eV": 10}, "colour_CIELAB": {"L*": 77, "a*": -1, "b*": 1, "C*": 2}, "sunlight_absorbed_by_an_opaque_piece_percent": 52, "daylight_through_a_10_nm_film_percent": 17, "width_of_hyperbolic_range_eV": 0.0, "absorption_of_a_small_sphere_in_water_um2_per_um3": {"400 to 700 nm": 6.6, "700 to 1350 nm": 0.74}, "mean_interband_ε2_from_800_to_2500_nm": 2.1}, "ground_state": {"method": "r²SCAN", "program": "dft", "energy_above_hull_meV_per_atom": 54, "magnetic_order": "none"}, "notes_on_the_results": {"notes": ["In this method it is a semimetal, whose few free carriers depend on how the Fermi level is smeared. Their plasma energy comes out about 1.0 eV (1.1 at 33° from a, 1.1 at 21° from c and 0.9 along b), which is too rough to count as a value, and the plasmon gets none either.", "Up to 8 eV, the mean ε₂ of the transitions between bands has local peaks of 24 at 2.4 eV and 23 at 3.2 eV. It is already over 1 at 0.3 eV, the lowest energy that is looked at, so no onset is given. But it falls under 1 higher up. Counting only energies below 5 eV, it stays there longest from 0.58 eV, and that stretch ends at 0.89 eV.", "At 633 nm, depending on the polarisation, the reflectance runs from 48 to 53%, a contrast of 6 points by the unrounded values.", "The absorption of a small sphere of it in water has no strong, clear peak between 0.5 and 5 eV, but rises to 50 μm² per μm³ by 5 eV. The sphere's plasmon needs ε₁ near −3.5 and a small ε₂.", "From 6.22 eV to 7.33 eV, ε₁ is negative for one polarisation and positive for another, and that is the widest of several such stretches. But to count as hyperbolic it has to be larger in size than ε₂ in both, and no such range is 0.05 eV wide. Within that stretch it comes nearest at 6.79 eV, where ε is −1.3 + 9.0i at 39° from c and 0.97 + 7.0i at 51° from a.", "The remaining notes are on the crystal's structure and ground state.", "Another structure of this formula, one from the Materials Project in space group P2_13, lies 36 meV per atom below the crystal."]}, "run_times": {"this_property": ["r²SCAN single point with independent-particle optics (12 atoms, 280 k-points, 140-point k-mesh for the optics, 159 bands, k·p interpolation between the k-points): 39 s on 16 vCPUs (AMD EPYC)."]}}